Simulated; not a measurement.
{"formula": "Y5AgSe8", "space_group": "F-43m", "property": "spin–orbit splittings at the band edges", "method": {"name": "r²SCAN with spin–orbit coupling", "program": "dft", "known_error": "In our tests on 11 semiconductors with no atom heavier than tellurium, r²SCAN's split-off energies were typically 5% under the measured ones (in Carrier and Wei, arXiv:cond-mat/0403409), while its gaps are usually too narrow, and its spin splittings have had only one test against measurement (Sakano et al., arXiv:1205.3005)."}, "notes": ["The bands, and so the gap, were made self-consistent with spin–orbit coupling, with no atom moved.", "The remaining notes are on the crystal's structure and ground state.", "r²SCAN+rVV10 puts Cu's and Ag's filled d levels too high, so such a compound's gap is typically 0.6 to 1.1 eV too narrow, and can close."], "structure": {"cell": {"a": 11.756}, "sites": [["Ag", "4a", 0, 0, 0], ["Y", "4c", 0.25, 0.25, 0.25], ["Y", "16e", 0.6296, 0.6296, 0.6296], ["Se", "16e", 0.3836, 0.3836, 0.3836], ["Se", "16e", 0.8691, 0.8691, 0.8691]], "relaxed_in": "r²SCAN+rVV10", "starting_structure": "a calculated one from the Alexandria database"}, "values": {"r²SCAN_gap_without_the_coupling_eV": 2.02, "r²SCAN_gap_with_the_coupling_eV": 1.94, "valence_top_at": "Γ", "conduction_bottom_at": "Γ", "valence_split_off_energy_eV": 0.23, "valence_spin_splitting_meV": 0, "conduction_spin_splitting_meV": 0}, "ground_state": {"method": "r²SCAN+rVV10", "program": "dft", "energy_above_hull_meV_per_atom": 64, "magnetic_order": "none"}, "notes_on_the_results": {"notes": ["Without the coupling, the valence edge at Γ is a threefold level. With it, the edge there is fourfold, counting spins, and a twofold level lies 226 meV lower, which is the split-off energy.", "Without the coupling, the conduction edge isn't a threefold level that lies clear of the other bands, so it gets no split-off energy.", "Spins at the valence edge: the band's two branches lie within 1 meV of each other. At Γ the level is fourfold, or nearly, so no one linear coefficient describes it.", "Spins at the conduction edge: the band's two branches lie within 1 meV of each other. At Γ the level is fourfold, or nearly, so no one linear coefficient describes it.", "The remaining notes are on the crystal's structure and ground state.", "Another structure of this formula, one built by analogy in space group I-4, lies 25 meV per atom below the crystal."]}, "run_times": {"this_property": ["r²SCAN single point, 2 runs (14 atoms): 14 s (3×3×3 k-mesh) and 16 s (5×5×5 k-mesh) on 4 vCPUs (AMD EPYC).", "r²SCAN single point with band energies, 2 runs (14 atoms, 3×3×3 k-mesh): 14 s (bands at 2 k-points) and 26 s (bands at 22 k-points) on 4 vCPUs (AMD EPYC).", "r²SCAN+SOC single point with band energies (14 atoms, 3×3×3 k-mesh, with a search for the band edges over many further k-points): 57 s on 16 vCPUs (AMD EPYC).", "Together these used 20 vCPU-minutes."]}}